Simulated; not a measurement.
{"formula": "Li8N2Se", "space_group": "I4_1md", "property": "point defect", "of": {"defect": "interstitial Se"}, "method": {"name": "HSE06 supercell at one k-point, with the atoms held where r²SCAN left them after a search in PBEsol, and corrected for its size", "program": "VASP 6.6.1, with our DFT code for the band gap and the permittivities, and pydefect 0.10.1 for the correction"}, "notes": ["Charges from 0 to −2 were calculated, in a supercell of 88 atoms whose images lie 9.9 Å apart. There, at one mean-value k-point, away from Γ, VASP relaxed twelve defect structures with PBEsol, and then, with r²SCAN, the best at each charge that the defect held. A relaxation stops, often at its first step in the second functional, once it is predicted to gain under 4 meV more in the first or 8 meV in the second, and that gain is counted. One that runs out of steps may have up to 50 meV left. The size correction (after Kumagai and Oba) uses a static permittivity of 18.5 to 18.6 by axis.", "Only its likeliest places were calculated, so a lower one may have been missed. Only the nearest neighbours are listed, so longer bonds may be left out.", "The remaining notes are on the crystal's structure and ground state.", "The gap in r²SCAN is typically 20 to 30% too narrow, by our tests."], "caution": "Some of these results are doubtful; see the notes after them.", "values": {"host_band_gap_eV": 3.0, "stable_charges": [0, -2], "further_charges_may_be_stable": true, "transition_levels": [{"charges": "0/-2", "above_valence_band_eV": 1.63, "below_conduction_band_eV": 1.38}]}, "structure": {"cell": {"a": 7.02, "c": 9.897}, "sites": [["Li", "4a", 0, 0, 0], ["Li", "4a", 0, 0, 0.4229], ["Li", "8b", 0, 0.1533, 0.1935], ["Li", "16c", 0.1881, 0.2353, 0.5584], ["N", "8b", 0, 0.2685, 0.3841], ["Se", "4a", 0, 0, 0.7349]], "relaxed_in": "r²SCAN", "starting_structure": "a calculated one from the Materials Project"}, "ground_state": {"method": "r²SCAN", "program": "our DFT code", "energy_above_hull_meV_per_atom": 0, "magnetic_order": "none"}, "notes_on_the_results": {"notes": ["VASP then ran HSE06 on four of the defect's structures and on the perfect cell, with the atoms held. Those are the states that were stable in r²SCAN or might become so, and the hybrid hasn't tested any other charge. The valence-band top is the perfect cell's highest level, moved by r²SCAN's step from its k-point to the true top, and the gap of 3.0 eV is HSE06's by our DFT code.", "As the Fermi level rises through the gap, the defect's charge goes from 0 to −2. (0/−2) lies 1.63 eV above the valence-band top and 1.38 eV below the conduction-band bottom. It takes more than one electron at once, but there the charge −1 lies 0.01 eV higher, so near that a negative U isn't shown. No positive state was found to be stable in the gap.", "Counting from the valence-band top, the study from r²SCAN's energies, in the same gap, has (0/−1) at 1.63 eV; (−1/−2) at 1.70 eV.", "At a charge of −2, it has 8 Li at 2.36 to 2.74 Å, and one Se atom has moved 1.2 Å away from it. At a charge of 0, it has 7 Li at 2.36 to 2.75 Å and 1 Se at 2.43 Å, and one Se atom has moved 1.1 Å away from it.", "No run was made at a positive charge, since the search stops where PBEsol shows no level of the defect's own for more holes, so such a state isn't ruled out.", "HSE06 often makes so wide a gap too narrow, by a few tenths of an eV or, in the widest, by over 2 eV, so levels may lie further from one edge or both than is given, and one just inside the true gap may be missed."], "on_the_method": {"known_error": "This sort of defect wasn't checked systematically, but donors' levels deeper than 0.1 eV were 0.3 eV from measured ones on average, and anion vacancies' 0.5 eV."}}, "run_times": {"this_property": ["Our DFT code, r²SCAN single point (22 atoms, 75 k-points): 10 s on 4 vCPUs (Intel Xeon).", "Our DFT code, HSE06 single point with band energies (22 atoms, 75 k-points, bands at 4 k-points): 1.8 min on 16 vCPUs (Intel Xeon).", "Our DFT code, r²SCAN single point with band energies (22 atoms, 75 k-points, bands at 4 k-points): 12 s on 4 vCPUs (Intel Xeon).", "Our DFT code, r²SCAN DFPT Γ-point phonons, permittivity and Born charges with their ground state (22 atoms, 75 k-points, further k-points of its own for the field's response): 41 s on 16 vCPUs (AMD EPYC).", "pydefect, finite-size charge corrections, 16 runs: 2 to 6 s each on 4 vCPUs, summing to 62 s.", "Its runs, timed or not, include those on the perfect crystal, and the semilocal search for the defect's structures."]}}